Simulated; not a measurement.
{"formula": "Rb2S", "space_group": "Fm-3m", "property": "band gap", "method": {"name": "HSE06, without phonons or spin–orbit coupling, but for the values that name the coupling", "program": "dft", "known_error": "In our tests on 150 semiconductors to which it gave 1 to 4 eV, HSE06 missed the measured gap by 0.3 eV on average, and was up to about 1 eV too narrow in ionic ones."}, "structure": {"cell": {"a": 7.707}, "sites": [["Rb", "8c", 0.25, 0.25, 0.25], ["S", "4a", 0, 0, 0]], "relaxed_in": "r²SCAN+rVV10", "starting_structure": "a measured one from the Crystallography Open Database"}, "values": {"band_gap_eV": 2.97, "gap_type": "indirect", "valence_top_at": "X", "conduction_bottom_at": "Γ", "least_direct_gap_eV": 3.39, "least_direct_gap_at": "Γ", "band_gap_with_spin_orbit_eV": 2.97}, "ground_state": {"method": "r²SCAN+rVV10", "program": "dft", "energy_above_hull_meV_per_atom": 0, "band_gap_eV": 2.28, "magnetic_order": "none"}, "notes_on_the_results": {"notes": ["Spin–orbit coupling doesn't change the gap in r²SCAN on this structure, and so is taken not to change HSE06's."]}, "run_times": {"this_property": ["HSE06 single point with band energies (3 atoms, 5×5×5 k-mesh, bands at 3 k-points): 7 s on 16 vCPUs (AMD EPYC).", "r²SCAN single point, 2 runs (3 atoms): 3 s (5×5×5 k-mesh) and 3 s (7×7×7 k-mesh) on 4 vCPUs (AMD EPYC).", "r²SCAN single point with band energies, 2 runs (3 atoms, 5×5×5 k-mesh): 4 s (bands at 6 k-points) and 5 s (bands at 33 k-points) on 4 vCPUs (AMD EPYC).", "r²SCAN+SOC single point with band energies (3 atoms, 5×5×5 k-mesh, with a search for the band edges over many further k-points): 6 s on 4 vCPUs (AMD EPYC).", "Together these used 3.3 vCPU-minutes.", "Of these, the runs added for a study of the band edges with spin–orbit coupling (methods run: r²SCAN, r²SCAN+SOC) used 84 vCPU-seconds.", "A calculation may also rest on runs that weren't added for it."]}}